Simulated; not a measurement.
{"material": "Pm-3m CoGa(110) on I4/mmm WSi₂(110)", "family": "joints between two conductors", "design": {"substrate": "WSi2", "film": "CoGa", "fit": 1}, "method": "One abrupt interface between two stoichiometric slabs in vacuum, at 0 K, with the film strained to the substrate. Indices are on the axes of each space group's standard setting. Each crystal was relaxed beforehand in r²SCAN+rVV10 in VASP. The learned potential PET-MAD ranked its faces and endings, and with D3 chose the arrangement, and but for magnetic metals and some other magnets set the film's thinning and inner displacements and each slab's far face, which DFT holds as they are. r²SCAN+rVV10 in our DFT code (PAW, 480 eV, dipole correction) relaxed up to 6 Å on each side of the interface, and the same atoms of each slab alone, for up to three pairs of endings. The values are those of the pair with the highest work of separation less the cost of its two cuts, which is the potential's less what the bare slabs gain in DFT.", "check_against_measurements": {"summary": "The works were compared with published values for 30 pairs. The 6 pairs of solid elements, whose values rest on estimated surface energies, were 0.27 J/m² off (root mean square), but the 24 of a metal on a carbide, nitride or boride, mostly measured as liquid drops and then raised by 28% (the median by which the solid metals' calculated surface energies exceed their liquids' measured surface tensions), were 1.3 J/m² too high on average, and their differences hardly beat predicting none (1.15 against 1.26 J/m²). The work functions of 41 faces, nearly all of elements, were 0.31 eV off, and 0.11 eV too low on average. Works between other compounds, and the distance, are unchecked. About a fifth of the library was added after this comparison: most of its magnets, ordered alloys and semimetals, every crystal of over 24 atoms, and those with Pr, Nd or a noble gas.", "properties": {"work of separation": {"bar": "missed, with an error in a change of 1.18 J/m², against a bar of 0.45 and 1.44 for predicting no change", "least_change_taken_as_resolved": "1.45 J/m²"}, "contact potential": {"bar": "missed, with an error in a change of 0.41 eV, against a bar of 0.30 and 0.82 for predicting no change", "least_change_taken_as_resolved": "0.45 eV"}}}, "warnings": ["CoGa is taken to have no magnetic order, and so has no spin here, whether or not r²SCAN would give it a moment.", "Nothing tests how far the two crystals would react in time, or whether this interface could be grown. Other faces, endings or oxygen contents can give very different values."], "substrate": {"formula": "WSi2", "space_group": "I4/mmm", "lattice_lengths_A": [3.204, 3.204, 7.795], "face": "(110)", "cells_in_the_ending": 1, "outer_planes_before_relaxing": "WSi₂, WSi₂ at 2.3 Å", "on_the_relaxed_bare_face": "each element's outermost atom lies at a depth of 0.0 Å for Si and 0.1 Å for W", "bare_work_function_eV": 4.28}, "film": {"formula": "CoGa", "space_group": "Pm-3m", "lattice_lengths_A": [2.836, 2.836, 2.836], "face": "(110)", "cells_in_the_ending": 1, "outer_planes_before_relaxing": "CoGa, CoGa at 2.0 Å", "on_the_relaxed_bare_face": "each element's outermost atom lies at a depth of 0.0 Å for Ga and 0.3 Å for Co", "note": "The lattice lengths are the unstrained crystal's, and the bare levels the strained film's.", "bare_work_function_eV": 4.98}, "fit": "8 cells of CoGa(110) on 5 of WSi₂(110), with [1-10] along [3-3-1], in 88.3 Å² and 186 atoms; the film is strained by −0.6% and −2.4% in the plane and +1.1% along its normal", "values": {"work_of_separation_J_per_m2": 3.64, "shortest_distance_across_A": 2.26, "contact_potential_eV": 0.7}, "standard_errors": {}, "definitions": {"work_of_separation_J_per_m2": "The energy to part the interface into two relaxed slabs, with the film still strained.", "shortest_distance_across_A": "The shortest distance between an atom of the substrate and one of the film.", "contact_potential_eV": "The film's work function less the substrate's, on the bare faces that join."}, "search": ["the learned potential PET-MAD, with D3's dispersion, relaxed 32 placings, and has a work of separation of 3.85 J/m² for this one", "WSi₂ ends, before relaxing and in one cell of its face, in WSi₂, WSi₂ at 2.3 Å", "CoGa ends, before relaxing and in one cell of its face, in CoGa, CoGa at 2.0 Å"], "other_endings": [], "bonding": "shortest distance across 2.26 Å (Co–Si, the film's atom first); contacts within 1.17 times their covalent radii and 0.7 Å of both atoms' shortest: Co–Si 13.6 per nm² at 2.26–2.53 Å, Ga–W 9.1 per nm² at 2.49–3.22 Å, Ga–Si 6.8 per nm² at 2.62–2.70 Å, Co–W 9.1 per nm² at 2.94–3.00 Å", "structure": {"cell_A": [[0.045, 7.834, 0.0], [-11.247, 3.917, 0.0], [0.0, 0.0, 38.4]], "symbols": "W Si Si W Si Si W Si Si W Si Si W Si Si W Si Si W Si Si W Si Si W Si Si W Si Si W Si Si W Si Si W Si Si W Si Si W Si Si W Si Si W Si Si W Si Si W Si Si W Si Si W Si Si W Si Si W Si Si W Si Si W Si Si W Si Si W Si Si W Si Si W Si Si W Si Si Co Ga Co Ga Co Ga Co Ga Co Ga Co Ga Co Ga Co Ga Co Ga Co Ga Co Ga Co Ga Co Ga Co Ga Co Ga Co Ga Co Ga Co Ga Co Ga Co Ga Co Ga Co Ga Co Ga Co Ga Co Ga Co Ga Co Ga Co Ga Co Ga Co Ga Co Ga Co Ga Co Ga Co Ga Co Ga Co Ga Co Ga Co Ga Co Ga Co Ga Co Ga Co Ga Co Ga Co Ga Co Ga Co Ga Co Ga Co Ga", "substrate_atoms": 90, "positions_from_the_learned_potential_A": [[-5.6, 5.88, 7.44], [-7.87, 7.2, 7.28], [-3.33, 4.56, 7.28], [-2.23, 3.92, 9.64], [-4.48, 5.22, 9.56], [-6.72, 6.53, 9.56], [-5.6, 5.88, 11.84], [-7.86, 7.19, 11.84], [-3.35, 4.57, 11.84], [-2.23, 3.91, 14.09], [-4.49, 5.22, 14.09], [-6.72, 6.52, 14.09], [-5.6, 5.87, 16.32], [-7.85, 7.19, 16.34], [-3.35, 4.56, 16.35], [-6.76, 3.91, 18.51], [-4.47, 5.19, 18.6], [-6.72, 6.55, 18.59], [-7.83, 9.79, 7.44], [-10.1, 11.12, 7.28], [-5.56, 8.48, 7.28], [-4.46, 7.84, 9.64], [-6.71, 9.14, 9.56], [-8.95, 10.45, 9.56], [-7.83, 9.79, 11.84], [-10.09, 11.1, 11.84], [-5.58, 8.48, 11.84], [-4.46, 7.83, 14.09], [-6.72, 9.14, 14.08], [-8.95, 10.44, 14.09], [-7.83, 9.8, 16.31], [-10.08, 11.1, 16.36], [-5.58, 8.48, 16.34], [-8.98, 7.82, 18.5], [-6.68, 9.14, 18.58], [-8.91, 10.46, 18.59], [-10.11, 5.88, 7.44], [-1.13, 3.28, 7.28], [-7.84, 4.56, 7.28], [-6.74, 3.92, 9.64], [-8.99, 5.22, 9.56], [-11.23, 6.53, 9.56], [-10.11, 5.88, 11.84], [-1.12, 3.27, 11.84], [-7.85, 4.57, 11.84], [-6.74, 3.92, 14.09], [-9.0, 5.23, 14.08], [-11.22, 6.52, 14.08], [-10.11, 5.87, 16.31], [-1.1, 3.26, 16.34], [-7.86, 4.57, 16.34], [-11.24, 3.92, 18.55], [-8.96, 5.25, 18.57], [-11.22, 6.52, 18.64], [-1.09, 5.88, 7.44], [-3.37, 7.2, 7.28], [-10.07, 8.48, 7.28], [-8.97, 7.84, 9.64], [-11.22, 9.14, 9.56], [-2.21, 6.53, 9.56], [-1.09, 5.88, 11.84], [-3.35, 7.19, 11.84], [-10.09, 8.48, 11.84], [-8.97, 7.84, 14.09], [0.03, 5.22, 14.08], [-2.21, 6.52, 14.08], [-1.08, 5.87, 16.31], [-3.34, 7.17, 16.33], [-10.09, 8.48, 16.35], [-2.21, 3.92, 18.49], [-0.0, 5.22, 18.64], [-2.24, 6.5, 18.56], [-3.37, 1.96, 7.44], [-5.64, 3.28, 7.28], [-1.1, 0.64, 7.28], [-11.25, 3.92, 9.64], [-2.25, 1.31, 9.56], [-4.49, 2.61, 9.56], [-3.37, 1.96, 11.84], [-5.62, 3.27, 11.84], [-1.11, 0.65, 11.84], [-11.2, 11.75, 14.09], [-2.25, 1.31, 14.08], [-4.49, 2.6, 14.08], [-3.37, 1.95, 16.31], [-5.62, 3.26, 16.35], [-1.11, 0.64, 16.35], [-4.44, 7.83, 18.52], [-2.27, 1.28, 18.55], [-4.5, 2.63, 18.61], [-4.26, 7.83, 30.8], [-5.68, 5.87, 31.12], [-4.27, 5.87, 28.86], [-5.67, 7.82, 28.9], [-4.26, 7.83, 26.86], [-5.68, 5.87, 26.89], [-4.28, 5.86, 24.86], [-5.67, 7.83, 24.87], [-4.25, 7.83, 22.89], [-5.69, 5.87, 22.81], [-4.28, 5.92, 20.8], [-5.71, 7.84, 20.86], [-4.29, 3.91, 30.8], [-5.66, 9.79, 31.12], [-4.3, 1.95, 28.86], [-5.7, 3.91, 28.9], [-4.29, 3.91, 26.86], [-5.66, 9.78, 26.89], [-4.3, 1.96, 24.86], [-5.7, 3.91, 24.87], [-4.29, 3.91, 22.85], [-5.67, 9.79, 22.8], [-4.27, 1.91, 20.79], [-5.66, 3.9, 20.87], [-7.1, 3.91, 30.8], [-8.48, 9.79, 31.12], [-7.07, 9.78, 28.86], [-8.51, 3.91, 28.9], [-7.1, 3.91, 26.86], [-8.48, 9.78, 26.89], [-7.06, 9.78, 24.86], [-8.5, 3.91, 24.89], [-7.12, 3.9, 22.89], [-8.5, 9.78, 22.8], [-7.13, 9.81, 20.73], [-8.52, 3.92, 20.86], [-7.08, 7.83, 30.8], [-8.5, 5.87, 31.12], [-7.09, 5.87, 28.86], [-8.49, 7.82, 28.9], [-7.08, 7.83, 26.86], [-8.5, 5.87, 26.89], [-7.08, 5.87, 24.86], [-8.48, 7.82, 24.87], [-7.07, 7.83, 22.86], [-8.51, 5.87, 22.81], [-7.1, 5.83, 20.75], [-8.5, 7.82, 20.99], [-9.92, 3.91, 30.8], [-0.05, 5.87, 31.12], [-9.89, 9.78, 28.86], [-0.04, 7.82, 28.9], [-9.92, 3.91, 26.86], [-0.05, 5.87, 26.89], [-9.88, 9.79, 24.86], [-0.04, 7.83, 24.88], [-9.9, 3.91, 22.91], [-0.04, 5.87, 22.81], [-9.92, 9.78, 20.5], [-0.02, 7.82, 21.05], [-9.9, 7.83, 30.8], [-0.07, 1.95, 31.12], [-9.91, 5.87, 28.86], [-0.06, 3.91, 28.9], [-9.9, 7.83, 26.86], [-0.07, 1.95, 26.89], [-9.91, 5.86, 24.86], [-0.06, 3.91, 24.9], [-9.92, 7.82, 22.92], [-0.07, 1.95, 22.81], [-9.94, 5.87, 20.55], [-0.05, 3.91, 20.92], [-1.45, 7.83, 30.8], [-2.87, 5.87, 31.12], [-1.46, 5.87, 28.86], [-2.85, 7.82, 28.9], [-1.45, 7.83, 26.86], [-2.87, 5.87, 26.89], [-1.46, 5.87, 24.86], [-2.86, 7.83, 24.88], [-1.47, 7.82, 22.89], [-2.85, 5.87, 22.8], [-1.39, 5.87, 20.58], [-2.83, 7.82, 20.84], [-1.47, 3.91, 30.8], [-2.89, 1.95, 31.12], [-1.48, 1.95, 28.86], [-2.88, 3.91, 28.9], [-1.47, 3.91, 26.86], [-2.89, 1.95, 26.89], [-1.48, 1.95, 24.86], [-2.88, 3.91, 24.87], [-1.45, 3.91, 22.9], [-2.87, 1.95, 22.8], [-1.41, 1.96, 20.54], [-2.88, 3.91, 20.94]], "relaxed_positions_A": [[-5.6, 5.88, 7.44], [-7.87, 7.2, 7.28], [-3.33, 4.56, 7.28], [-2.23, 3.92, 9.64], [-4.48, 5.22, 9.56], [-6.72, 6.53, 9.56], [-5.6, 5.88, 11.84], [-7.86, 7.19, 11.84], [-3.35, 4.57, 11.84], [-2.23, 3.92, 14.1], [-4.49, 5.23, 14.1], [-6.71, 6.52, 14.1], [-5.6, 5.88, 16.37], [-7.85, 7.19, 16.38], [-3.35, 4.56, 16.38], [-6.78, 3.91, 18.57], [-4.47, 5.19, 18.67], [-6.73, 6.56, 18.65], [-7.83, 9.79, 7.44], [-10.1, 11.12, 7.28], [-5.56, 8.48, 7.28], [-4.46, 7.84, 9.64], [-6.71, 9.14, 9.56], [-8.95, 10.45, 9.56], [-7.83, 9.79, 11.84], [-10.09, 11.1, 11.84], [-5.58, 8.48, 11.84], [-4.47, 7.83, 14.1], [-6.72, 9.14, 14.1], [-8.95, 10.44, 14.1], [-7.83, 9.8, 16.36], [-10.08, 11.1, 16.38], [-5.58, 8.48, 16.38], [-9.0, 7.82, 18.55], [-6.7, 9.13, 18.64], [-8.93, 10.45, 18.61], [-10.11, 5.88, 7.44], [-1.13, 3.28, 7.28], [-7.84, 4.56, 7.28], [-6.74, 3.92, 9.64], [-8.99, 5.22, 9.56], [-11.23, 6.53, 9.56], [-10.11, 5.88, 11.84], [-1.12, 3.27, 11.84], [-7.85, 4.57, 11.84], [-6.74, 3.92, 14.1], [-9.0, 5.23, 14.1], [-11.22, 6.52, 14.1], [-10.12, 5.87, 16.34], [-1.1, 3.26, 16.36], [-7.86, 4.58, 16.36], [-11.25, 3.92, 18.6], [-8.97, 5.26, 18.62], [-11.22, 6.51, 18.68], [-1.09, 5.88, 7.44], [-3.37, 7.2, 7.28], [-10.07, 8.48, 7.28], [-8.97, 7.84, 9.64], [-11.22, 9.14, 9.56], [-2.21, 6.53, 9.56], [-1.09, 5.88, 11.84], [-3.35, 7.19, 11.84], [-10.09, 8.48, 11.84], [-8.97, 7.83, 14.1], [0.02, 5.23, 14.1], [-2.21, 6.52, 14.1], [-1.09, 5.88, 16.35], [-3.35, 7.18, 16.36], [-10.1, 8.49, 16.37], [-2.2, 3.93, 18.53], [0.01, 5.23, 18.67], [-2.23, 6.5, 18.61], [-3.37, 1.96, 7.44], [-5.64, 3.28, 7.28], [-1.1, 0.64, 7.28], [-11.25, 3.92, 9.64], [-2.25, 1.31, 9.56], [-4.49, 2.61, 9.56], [-3.37, 1.96, 11.84], [-5.62, 3.27, 11.84], [-1.11, 0.65, 11.84], [-11.2, 11.75, 14.09], [-2.26, 1.31, 14.1], [-4.49, 2.61, 14.1], [-3.37, 1.95, 16.36], [-5.63, 3.27, 16.38], [-1.12, 0.64, 16.38], [-4.44, 7.84, 18.58], [-2.27, 1.29, 18.6], [-4.5, 2.64, 18.67], [-4.26, 7.83, 30.88], [-5.68, 5.87, 31.2], [-4.27, 5.87, 28.94], [-5.66, 7.83, 28.98], [-4.26, 7.83, 26.94], [-5.68, 5.87, 26.97], [-4.27, 5.86, 24.92], [-5.66, 7.83, 24.94], [-4.24, 7.83, 22.96], [-5.68, 5.87, 22.89], [-4.29, 5.92, 20.86], [-5.7, 7.84, 20.9], [-4.28, 3.91, 30.88], [-5.65, 9.79, 31.2], [-4.29, 1.95, 28.94], [-5.69, 3.91, 28.98], [-4.28, 3.91, 26.94], [-5.65, 9.79, 26.97], [-4.29, 1.96, 24.92], [-5.69, 3.91, 24.94], [-4.28, 3.91, 22.91], [-5.66, 9.79, 22.88], [-4.28, 1.91, 20.85], [-5.64, 3.9, 20.91], [-7.1, 3.91, 30.88], [-8.47, 9.79, 31.2], [-7.06, 9.79, 28.94], [-8.51, 3.91, 28.98], [-7.1, 3.91, 26.94], [-8.47, 9.79, 26.97], [-7.06, 9.78, 24.92], [-8.5, 3.91, 24.96], [-7.11, 3.91, 22.96], [-8.5, 9.79, 22.86], [-7.08, 9.82, 20.82], [-8.5, 3.92, 20.88], [-7.07, 7.83, 30.88], [-8.49, 5.87, 31.2], [-7.08, 5.87, 28.94], [-8.48, 7.83, 28.98], [-7.07, 7.83, 26.94], [-8.49, 5.87, 26.97], [-7.08, 5.88, 24.92], [-8.48, 7.83, 24.94], [-7.07, 7.83, 22.91], [-8.5, 5.87, 22.86], [-7.06, 5.83, 20.82], [-8.48, 7.83, 21.01], [-9.91, 3.91, 30.88], [-0.04, 5.87, 31.2], [-9.88, 9.79, 28.94], [-0.03, 7.83, 28.98], [-9.91, 3.91, 26.94], [-0.04, 5.87, 26.97], [-9.88, 9.79, 24.91], [-0.03, 7.83, 24.94], [-9.88, 3.92, 22.96], [-0.03, 5.88, 22.86], [-9.9, 9.78, 20.55], [-0.02, 7.83, 21.09], [-9.89, 7.83, 30.88], [-0.06, 1.95, 31.2], [-9.9, 5.87, 28.94], [-0.05, 3.91, 28.98], [-9.89, 7.83, 26.94], [-0.06, 1.95, 26.97], [-9.9, 5.87, 24.93], [-0.05, 3.91, 24.96], [-9.92, 7.82, 22.96], [-0.07, 1.95, 22.86], [-9.92, 5.87, 20.63], [-0.05, 3.91, 20.93], [-1.44, 7.83, 30.88], [-2.86, 5.87, 31.2], [-1.45, 5.87, 28.94], [-2.85, 7.83, 28.98], [-1.44, 7.83, 26.94], [-2.86, 5.87, 26.97], [-1.45, 5.87, 24.92], [-2.85, 7.83, 24.95], [-1.46, 7.82, 22.94], [-2.85, 5.87, 22.86], [-1.41, 5.87, 20.66], [-2.84, 7.82, 20.88], [-1.46, 3.91, 30.88], [-2.88, 1.95, 31.2], [-1.47, 1.95, 28.94], [-2.87, 3.91, 28.98], [-1.46, 3.91, 26.94], [-2.88, 1.95, 26.97], [-1.47, 1.95, 24.91], [-2.87, 3.91, 24.94], [-1.44, 3.92, 22.95], [-2.86, 1.96, 22.86], [-1.45, 1.97, 20.6], [-2.89, 3.92, 20.97]], "largest_force_eV_per_A": 0.021}, "run_times": ["structure search with the learned potential PET-MAD and D3 (186 atoms): 165 s on 16 vCPUs (Intel Xeon).", "r²SCAN+rVV10 relaxation of a slab in our DFT code, 3 runs (90 to 186 atoms): 33 to 467 s each on 16 vCPUs (AMD EPYC).", "r²SCAN+rVV10 single point of a slab in our DFT code (186 atoms): 281 s on 60 vCPUs (AMD EPYC).", "r²SCAN+rVV10 single point of a slab in our DFT code, 2 runs (90 to 96 atoms): 70 to 71 s each on 16 vCPUs (AMD EPYC)."]}